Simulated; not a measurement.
{"material": "amorphous Y₀.₆Ga₀.₄O₀.₉₁N₀.₃₉ on 4H-SiC", "family": "amorphous insulators on GaN and silicon carbide", "design": {"channel": "4H-SiC", "host": "Y", "guest": "Ga", "share": 0.4, "nitrogen": 0.3}, "what": "band alignment of amorphous Y₀.₆Ga₀.₄O₀.₉₁N₀.₃₉ on 4H-SiC(0001)", "method": "The line-up is the mean of 10 stacks in r²SCAN, and the insulator's edges are the median of 6 vibrating cells in dielectric-dependent PBE0. All were quenched with the learned potential PET-MAD. The channel's edges are HSE06's, with spin–orbit coupling. The code is our DFT code, but for the channel's lattice and spin–orbit shift and the permittivity, which are VASP's. The interfaces are abrupt, with no interlayer. A stack has a gap if r²SCAN gives it over 0.3 eV at its one k-point. The others are averaged in, and the barriers are unsound if they are the majority. The optical permittivity is from r²SCAN in VASP.", "check_against_measurements": {"summary": "Barriers for holes were compared with 18 photoemission values from three groups, mostly of simple oxides on GaN. A change of insulator within one group's values was 0.63 eV off, against 1.03 eV for predicting no change, but among the metal oxides alone it was hardly better than predicting no change. Barriers for electrons failed the same check (1.6 eV off, no better than no change), and oxynitrides, the interface's own dipole and the other properties are unchecked.", "properties": {"barrier for holes": {"bar": "missed, with an error in a change of 0.63 eV, where 0.5 was allowed and predicting no change gives 1.03", "least_change_taken_as_resolved": "0.65 eV"}}, "failed": {"barrier for electrons": "an error in a change of 1.63 eV, against a bar of 0.50 and 1.60 for predicting no change"}}, "known_limit": "Against 12 measured cases on GaN and SiC, ten of this method's conduction edges were within about 0.8 eV, as often high as low. MgO's was about 3 eV too low, and that of an oxide of Al and Ti 1.5 eV too high. So a change in the barrier for electrons between insulators was no better than predicting none.", "caveats": ["By our own rule, a cell is partly crystallised if its cations' strongest Bragg peak is over half a perfect crystal's. Glassy ones have 0.15 to 0.4 of it, and some lie between.", "The hybrid's gaps of these glasses can miss those of real films by about 2 eV either way. Silica's is 9.9 eV against a measured 8.9 (Afanas'ev and Stesmans, 2000), and MgO's barriers on GaN are 2.3 eV for holes and 0.1 for electrons, against a measured 1.2 and 2.8 (Supardan and colleagues, 2019)."], "percent_of_stacks_with_a_gap": 60.0, "channel_gap_ev": 3.137, "values": {"electron_barrier_ev": -0.179, "hole_barrier_ev": 0.851, "insulator_gap_ev": 3.809, "density_g_cm3": 5.061, "optical_permittivity": 4.347}, "standard_errors_of_sampling": {"electron_barrier_ev": 0.107, "hole_barrier_ev": 0.145, "insulator_gap_ev": 0.107, "density_g_cm3": 0.031, "optical_permittivity": 0.035}, "partly_crystallised_but_counted_with_the_rest": {"stacks": "0 of 10", "cells_of_the_glass": "0 of 6"}, "definitions": "The barrier for holes is the channel's valence edge less the insulator's, and that for electrons is the insulator's conduction edge less the channel's. By our own rule, the glass's valence edge passes over one filled level for every 20 anions, which in oxides usually puts it 0.2 to 0.7 eV under the highest, and with nitrogen can put it further. Its conduction edge passes over up to as many empty levels that are spread over fewer than ten atoms.", "run_times": ["r²SCAN and HSE06 on the channel's crystal in our DFT code (8 atoms): 8 s on 16 vCPUs (Intel Xeon).", "melt, quench and vibrations of the glass with PET-MAD, 6 runs (115 atoms): 1,914 to 2,595 s each on 4 vCPUs (AMD EPYC).", "r²SCAN relaxation of the glass in our DFT code, 6 runs (115 atoms): 233 to 635 s each on 16 vCPUs (Intel Xeon).", "levels of the glass in our DFT code, once with HSE06 and twice with dielectric-dependent PBE0, 6 runs (115 atoms): 401 to 928 s each on 16 vCPUs (Intel Xeon).", "melt and quench of the insulator on the channel with PET-MAD, 10 runs (282 atoms): 1,161 to 1,772 s each on 16 vCPUs (AMD EPYC).", "r²SCAN relaxation of the stack in our DFT code, 10 runs (378 atoms): 266 to 667 s each on 16 vCPUs (Intel Xeon)."]}